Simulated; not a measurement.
{"formula": "FeTe3O7Br", "space_group": "P2_1/c", "property": "altermagnetism and spin splitting", "method": {"name": "r²SCAN+U (U = 2.5 eV on Fe)", "program": "dft", "known_error": "Its classing of a given order agreed with a second analysis for all 137 antiferromagnets in our tests, so it is as sure as the calculated order and structure."}, "notes": ["The values leave out spin–orbit coupling.", "The remaining notes are on the crystal's structure and ground state.", "In our tests on oxides, the gap in r²SCAN with a U missed measured ones by 0.5 eV on average, and was about as often too wide as too narrow.", "r²SCAN+U can choose the wrong magnetic order, or give one to a crystal that really has none."], "structure": {"cell": {"a": 11.202, "b": 7.407, "c": 10.975, "beta": 109.83}, "sites": [["Fe", "4e", 0.1136, 0.1291, 0.0883], ["Te", "4e", 0.0965, 0.0096, 0.7668], ["Te", "4e", 0.2325, 0.0261, 0.4326], ["Te", "4e", 0.3659, 0.6016, 0.5722], ["Br", "4e", 0.4936, 0.2149, 0.622], ["O", "4e", 0.0384, 0.0103, 0.911], ["O", "4e", 0.0875, 0.6069, 0.834], ["O", "4e", 0.1278, 0.2394, 0.2607], ["O", "4e", 0.1465, 0.1427, 0.5298], ["O", "4e", 0.2624, 0.503, 0.6585], ["O", "4e", 0.2752, 0.5039, 0.4064], ["O", "4e", 0.2758, 0.6721, 0.0577]], "relaxed_in": "r²SCAN+U (U = 2.5 eV on Fe)", "starting_structure": "a calculated one from the Materials Project"}, "values": {"is_altermagnet": false, "largest_spin_moment_within_a_sphere_μB": 3.84, "best_other_order_less_best_altermagnet_meV_per_magnetic_atom": -15}, "ground_state": {"method": "r²SCAN+U", "program": "dft", "energy_above_hull_meV_per_atom": 0, "magnetic_order": "antiferromagnetic"}, "notes_on_the_results": {"notes": ["In the calculated order, spins are opposed in all of the Fe–Fe pairs at 3.25 Å. The real crystal's pattern can be another.", "It isn't an altermagnet, since an inversion takes one spin's atoms to the other's, which makes the two spins' bands the same at every k-point. Of the orders that were searched, the best altermagnet lies 15 meV per Fe higher. That compares the best order of each sort on the structure and k-points of the search's rougher runs, and so leaves out what each gains by relaxing."]}}